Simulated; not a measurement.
{"formula": "Na3La3SnS8", "space_group": "R-3m", "property": "orbital make-up of the electronic states", "method": {"name": "r²SCAN+rVV10, with Löwdin's projections of the states", "program": "our DFT code", "known_error": "In our tests on 61 crystals, our DFT code and VASP agreed within 0.05 eV on a centre and 1 point on a share nine times in ten, but another choice of orbitals often changes a share by 10 to 60% of itself, and typically moves a centre by 0.1 eV, or by 0.3 for an early metal's d and 0.7 for a metal's p."}, "notes": ["Our DFT code projects the states on free atoms' orbitals, made orthogonal by Löwdin's method, and our own script averages over energy, so counts and shares are approximate.", "A shell's centre is the mean energy of the middle 80% of its filled states, over all its element's atoms, and its marks are the means around their 10% and 90% points. Its count includes its share of the bonds, so a formally empty shell has one too.", "Energies are from the valence-band top, and states are counted down to −12 eV, or −17 for La 5d, Sn 5s, Sn 5p and S 3p. A shell may have gaps between its marks, so its centre is a mean and needn't be a level. Weight in a distant band can pull a mark far out, and the centre too.", "The shares of the highest filled and the lowest empty state are means over any states that are degenerate with them. Those within 0.3 eV can differ, since a flatter band nearby can outweigh that state.", "The rest of the states lies in shells that aren't named, such as most elements' outer s, or in no orbital, as between the atoms. Most metals' empty p shells aren't projected on, so their neighbours' counts and shares take in part of that weight.", "The d shell of La is wide enough to take in part of the neighbours' states, so its weight in the filled states can be too high.", "The f shell of La is empty in the free atom, so its count is mixed in from other states, and its weight in the filled states depends much on the projection.", "These states are calculated without spin–orbit coupling, which would split Sn 5p.", "The remaining notes are on the crystal's structure and ground state.", "The gap in r²SCAN+rVV10 is typically 20 to 30% too narrow, by our tests."], "values": {"filled_shells": {"La 5d": {"electrons_per_atom": 1.7, "centre_eV": null, "lower_mark_eV": null, "upper_mark_eV": -0.7}, "La 4f": {"electrons_per_atom": 0.2, "centre_eV": -0.68, "lower_mark_eV": -4.1, "upper_mark_eV": -0.1}, "Sn 5s": {"electrons_per_atom": 1.2, "centre_eV": -6.89, "lower_mark_eV": -11.9, "upper_mark_eV": -5.6}, "Sn 5p": {"electrons_per_atom": 1.9, "centre_eV": null, "lower_mark_eV": null, "upper_mark_eV": -2.2}, "S 3p": {"electrons_per_atom": 4.8, "centre_eV": -1.15, "lower_mark_eV": -2.8, "upper_mark_eV": -0.2}}, "shares_within_0.3_eV_of_the_valence_band_top_percent": {"S 3p": 92, "La 4f": 3, "La 5d": 2, "the rest": 2}, "shares_within_0.3_eV_of_the_conduction_band_bottom_percent": {"La 5d": 40, "Sn 5s": 28, "S 3p": 23, "La 4f": 1, "the rest": 7}, "shares_of_the_highest_filled_state_percent": {"S 3p": 93, "La 4f": 5, "the rest": 2}, "shares_of_the_lowest_empty_state_percent": {"La 5d": 41, "Sn 5s": 29, "S 3p": 21, "the rest": 9}}, "structure": {"cell": {"a": 8.254, "c": 19.661}, "sites": [["Na", "9d", 0.5, 0, 0.5], ["La", "9e", 0.5, 0, 0], ["Sn", "3a", 0, 0, 0], ["S", "6c", 0, 0, 0.2539], ["S", "18h", 0.1504, 0.8496, 0.0755]], "relaxed_in": "r²SCAN+rVV10", "starting_structure": "a calculated one from the Alexandria database"}, "ground_state": {"method": "r²SCAN+rVV10", "program": "our DFT code", "energy_above_hull_meV_per_atom": 71, "magnetic_order": "none"}, "notes_on_the_results": {"notes": ["Part of La 5d lies far down, among the s bands, which pull its lower mark down to −11.0 eV, and can pull its centre too, which comes out at −2.73 eV, so neither is given as a value.", "Part of Sn 5p lies far down, among the s bands, which pull its lower mark down to −11.1 eV, and can pull its centre too, which comes out at −4.93 eV, so neither is given as a value."]}, "run_times": {"this_property": ["Our DFT code, r²SCAN+rVV10 single point with density of states (15 atoms, 4×4×4 k-mesh, 9×9×9 k-mesh for the density of states): 38 s on 16 vCPUs (Intel Xeon)."]}}